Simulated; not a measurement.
{"formula": "K4UNp3S8", "space_group": "R-3m", "property": "Mössbauer parameters", "of": {"nucleus": "237Np"}, "method": {"name": "r²SCAN+rVV10", "program": "dft", "known_error": "In our tests its isomer shifts missed 6 measured ones by 6 mm/s on average, of a range of 92."}, "notes": ["The parameters are for atoms at rest. They are calculated with harder PAW data than usual. Velocities are for the γ ray of 59.54 keV. The coupling is eQVzz, for the ground level's tabulated quadrupole moment Q of +3886 mb (Stone, IAEA, INDC(NDS)-0833, 2021).", "The isomer shift is against NpAl₂, from the density at the nucleus by a straight line that is fitted to the measured shifts of 6 sites. So few sites, of which only one is in a metal, make the known error itself unsure. The one of Np(VI) was missed by 16 mm/s when it was left out of the fit. We haven't compared this nucleus's calculated couplings with measured ones.", "Spin–orbit coupling is left out, which can move the gradients at and beside U and Np. In our tests it moved some heavy elements' by next to nothing, and Bi's in Bi₂Se₃ by over half.", "The gradients are those of the magnetic state, whose order, uneven filling of the orbitals or slight distortion can give a site a gradient or an asymmetry that the structure's symmetry forbids.", "The remaining notes are on the crystal's structure and ground state.", "A partly filled 5f shell has several states in r²SCAN, and a calculation can end in one that is up to 0.1 eV per atom above the lowest, with another gap and another ranking of the magnetic orders.", "The ground state's moments on uranium and neptunium are the spins alone, without the orbital moments that spin–orbit coupling brings. The real moments on uranium and neptunium, and their order, may be quite different, or they may vanish.", "r²SCAN puts the filled 5f levels of uranium and neptunium too high and the empty ones too low, which can close a gap, and then makes its magnetic order unreliable.", "r²SCAN+rVV10 can give a metal moments that are too large, or that the real one lacks, and can choose the wrong order."], "caution": "The crystal's structure or ground state is in some doubt; see the notes after the results.", "structure": {"cell": {"a": 8.268, "c": 21.873}, "sites": [["K", "3a", 0, 0, 0], ["K", "9e", 0.5, 0, 0], ["U", "3b", 0, 0, 0.5], ["Np", "9d", 0.5, 0, 0.5], ["S", "6c", 0, 0, 0.2362], ["S", "18h", 0.1663, 0.8337, 0.5698]], "relaxed_in": "r²SCAN+rVV10", "starting_structure": "a calculated one from the Alexandria database"}, "values": {"sites": {"Np": {"isomer_shift_mm_per_s": 23, "quadrupole_coupling_mm_per_s": null}}}, "ground_state": {"method": "r²SCAN+rVV10", "program": "dft", "energy_above_hull_meV_per_atom": 0, "magnetic_order": "ferromagnetic", "kind_of_order_is_decided_in_this_method": false}, "notes_on_the_results": {"notes": ["At Np the calculation gives a quadrupole coupling eQVzz of +23.59 mm/s, from Vzz = +12.1 at 63° to its shortest bond (to S) and η = 0.13, with Vzz in 10²¹ V/m².", "No quadrupole coupling is given as a value, since the f shell may be partly filled, and this calculation can't be relied on for which of its orbitals are filled.", "No hyperfine field is given, since at Np it usually comes mostly from the 5f electrons' orbital moment, which needs spin–orbit coupling.", "The remaining notes are on the crystal's structure and ground state.", "The magnetic order is undecided, since the lowest states are too close to rank with confidence.", "The ground state's bands, in r²SCAN+rVV10, touch or overlap only slightly, and that functional can close a real gap."]}, "run_times": {"this_property": ["r²SCAN+rVV10 single point with electric field gradients (16 atoms, 448 k-points, spin-polarised, 800 eV cutoff): 15 min on 16 vCPUs (Intel Xeon).", "r²SCAN+rVV10 single point with electric field gradients (16 atoms, 6×6×6 k-mesh, spin-polarised, 800 eV cutoff): 12 min on 32 vCPUs (Intel Xeon).", "Together these used 10 vCPU-hours."]}}